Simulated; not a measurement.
{"formula": "CoRh2Pt9", "space_group": "P4/mmm", "property": "magnetic ground state among collinear orders", "method": {"name": "r²SCAN", "program": "dft", "known_error": "On metals of V to Ni other than oxides and halides in our tests, it told rightly whether a magnet has a net moment or is an antiferromagnet in 82 of 96, made strong magnets' net moments 14% too large on average, and gave moments to 13 of 22 that have no magnetic order. Its competing phases and elements may have used any of our builds. Put on one zero, their energies agreed within 0.13 meV per atom in nine of ten, but about one magnetic run in fifty ended in another state."}, "notes": ["The moments are spins alone, and a site's is that within a sphere whose radius is about 0.4 of its atom's shortest bond.", "A label such as Pt1 counts that element's sites, in the structure's order.", "The values with spin–orbit coupling rest on a further run, with no atom moved and the spins started along c. All the others leave it out.", "r²SCAN puts the magnetic metals Cr, Fe and Co too low in energy beside many of their compounds, so one that has been made can seem unstable, most of all where that element is among its competing phases.", "Plain r²SCAN's moments in the antiferromagnetic metals that we tested were about right where the measured ones are large, but 1 to 2 μB too high where those are about 2 μB or less. Plain r²SCAN also gives moments, small or large, to many metals that have no magnetic order."], "caution": "Some of these results are doubtful; see the notes after them.", "structure": {"cell": {"a": 3.892, "c": 11.71}, "sites": [["Co", "1a", 0, 0, 0], ["Rh", "2g", 0, 0, 0.3366], ["Pt", "1c", 0.5, 0.5, 0], ["Pt", "2e", 0, 0.5, 0.5], ["Pt", "2h", 0.5, 0.5, 0.3291], ["Pt", "4i", 0, 0.5, 0.1629]], "relaxed_in": "r²SCAN", "starting_structure": "a calculated one from the Alexandria database"}, "values": {"magnetic_order": "antiferromagnetic", "kind_of_order_is_decided_in_this_method": true, "net_moment_μB_per_formula_unit": 0.0, "site_moments_μB": {"Co": [2.33, -2.33], "Rh": [0.37, -0.37], "Pt1": [0.3, -0.3], "Pt3": [0.17, -0.17], "Pt4": [0.28, -0.28]}, "with_spin_orbit": {"sizes_of_spin_moments_μB": {"Co": 2.31, "Rh": 0.09, "Pt": {"from": 0.0, "to": 0.22}}}, "without_it_on_the_same_k_points": {"sizes_of_spin_moments_μB": {"Co": 2.34, "Rh": 0.19, "Pt": {"from": 0.0, "to": 0.27}}}, "list_of_orders": [{"order": "parallel spins", "energy_meV_per_magnetic_atom": 0}, {"order": "the ground state's order (spins opposed in none of the Co–Co pairs at 3.89 Å and all at 11.72 Å)", "energy_meV_per_magnetic_atom": 0.3}, {"order": "spins opposed in 1/4 of the Co–Co pairs at 3.89 Å and none at 11.72 Å", "energy_meV_per_magnetic_atom": 31}, {"order": "spins opposed in half of the Co–Co pairs at 3.89 Å and none at 11.72 Å", "energy_meV_per_magnetic_atom": 33}, {"order": "spins opposed in all of the Co–Co pairs at 3.89 Å and all at 11.72 Å", "energy_meV_per_magnetic_atom": 58}]}, "ground_state": {"method": "r²SCAN", "program": "dft", "energy_above_hull_meV_per_atom": 10}, "notes_on_the_results": {"notes": ["By their coarse meshes of k-points, the list's energies can be several meV off.", "Spins are parallel out to 11.67 Å, and opposed in all of the Co–Co pairs at 11.71 Å and in none at 12.31 Å. The spins form alternating (001) layers, 11.7 Å apart.", "This is the lowest state found from nine collinear starts. The list's distances and energies, per Co, are from rougher runs with fewer k-points, on the structure relaxed from parallel spins. With the two compared states relaxed and with the full k-points, this state lies 5.6 meV per Co below parallel spins. The list leaves out further states, from +63 up."]}}